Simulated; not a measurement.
{"formula": "Li2CuH3", "space_group": "C2/c", "property": "spin–orbit splittings at the band edges", "method": {"name": "r²SCAN with spin–orbit coupling", "program": "dft", "known_error": "In our tests on 11 semiconductors with no atom heavier than tellurium, r²SCAN's split-off energies were typically 5% under the measured ones (in Carrier and Wei, arXiv:cond-mat/0403409), while its gaps are usually too narrow, and its spin splittings have had only one test against measurement (Sakano et al., arXiv:1205.3005)."}, "notes": ["The bands, and so the gap, were made self-consistent with spin–orbit coupling, with no atom moved.", "The crystal has an inversion, which with time reversal keeps every level twofold, so no band's spins are split.", "Coordinates of k are in the reciprocal axes of the conventional cell.", "The remaining notes are on the crystal's structure and ground state.", "The gap in r²SCAN is typically 20 to 30% too narrow, by our tests."], "values": {"r²SCAN_gap_without_the_coupling_eV": 2.03, "r²SCAN_gap_with_the_coupling_eV": 2.02, "valence_top_at": "Γ", "conduction_bottom_at": "zone-boundary point k = (0, 1, 0)", "valence_spin_splitting_meV": 0, "valence_spin_splitting_coefficient_α_eV_Å": 0, "conduction_spin_splitting_meV": 0, "conduction_spin_splitting_coefficient_α_eV_Å": 0}, "structure": {"cell": {"a": 4.793, "b": 8.76, "c": 9.998, "beta": 92.4}, "sites": [["Li", "8f", 0.2128, 0.1073, 0.426], ["Li", "8f", 0.2449, 0.3016, 0.1413], ["Cu", "8f", 0.2131, 0.4982, 0.3344], ["H", "4e", 0, 0.6118, 0.25], ["H", "4e", 0, 0.9776, 0.25], ["H", "8f", 0.1693, 0.3274, 0.3872], ["H", "8f", 0.1977, 0.1077, 0.0414]], "relaxed_in": "r²SCAN", "starting_structure": "a calculated one from the Alexandria database"}, "ground_state": {"method": "r²SCAN", "program": "dft", "energy_above_hull_meV_per_atom": 14, "magnetic_order": "none"}, "notes_on_the_results": {"notes": ["Without the coupling, neither edge is a threefold level that lies clear of the other bands, so no split-off energy is given."]}, "run_times": {"this_property": ["r²SCAN+SOC single point with band energies (24 atoms, 50 k-points, with a search for the band edges over many further k-points): 35 s on 16 vCPUs (Intel Xeon)."]}}